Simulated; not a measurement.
{"formula": "Zr2CuSb3", "space_group": "P-4m2", "property": "surface energy and work function", "of": {"face": "(0 0 1)", "termination": "Sb, with Zr at 0.98 Å beneath it as cut"}, "method": {"name": "r²SCAN on a slab", "program": "dft", "known_error": "In our r²SCAN tests, work functions were 0.2 eV too low on average and up to 0.7 (37 faces of 16 crystals), and five elements' mean surface energies within 21% of measurement; compounds' are untested."}, "notes": ["The surface stress is rough: in our test on one face of a metal, it went from 0.8 to 1.9 N/m with the mesh and the thickness.", "The cut breaks 13.0 Zr–Sb (3.10 Å) bonds per nm², for the two new faces together.", "The slab is bare and stoichiometric. A learned potential (PET-OMat) chose its cut and starting positions, from which r²SCAN relaxed it. A reconstruction may have been missed, and no other thickness was tried.", "The values leave out spin–orbit coupling."], "structure": {"cell": {"a": 3.926, "c": 8.633}, "sites": [["Zr", "2g", 0, 0.5, 0.2634], ["Cu", "1a", 0, 0, 0], ["Sb", "1b", 0.5, 0.5, 0], ["Sb", "2g", 0, 0.5, 0.623]], "relaxed_in": "r²SCAN", "starting_structure": "a measured one from the Crystallography Open Database", "slab": {"atoms": 12, "thickness_A": 17.3, "surface_cell": {"a": 3.93, "b": 3.93, "gamma": 90.0}}}, "values": {"surface_energy_J_per_m2": 0.68, "work_function_eV": 4.66, "tensile_surface_stress_averaged_over_directions_N_per_m": 0.6, "outer_atoms_move_out_from_slab_middle_A": {"Sb": -0.11}}, "ground_state": {"method": "r²SCAN", "program": "dft", "energy_above_hull_meV_per_atom": 65, "magnetic_order": "none"}, "run_times": {"this_property": ["The learned potential PET-OMat, first guess at the structure, which DFT may not use (6 atoms): 12 s on 4 vCPUs (AMD EPYC).", "The learned potential PET-OMat, screening and relaxations of candidate slabs, 3 runs (at most 112 atoms): from 70 s (1 face) to 4.0 min (12 faces) on 16 vCPUs (AMD EPYC), summing to 6.3 min.", "r²SCAN relaxation in a fixed cell, 6 runs (cell with vacuum): from 20 s (12 atoms, 100 k-points, 4 steps) to 5.5 min (48 atoms, 20 k-points, 9 steps) on 16 vCPUs (AMD EPYC), summing to 16 min.", "r²SCAN single point, 4 runs: from 24 s (12 atoms, 196 k-points, cell with vacuum) to 64 s (6 atoms, 1,596 k-points) on 4 vCPUs (AMD EPYC), summing to 2.5 min.", "r²SCAN single point, 7 runs: from 50 s (12 atoms, 714 k-points) to 3.9 min (48 atoms, 42 k-points, cell with vacuum) on 16 vCPUs (AMD EPYC), summing to 15 min.", "Together these used 10 vCPU-hours.", "These runs were for 6 cuts of its faces together."]}}